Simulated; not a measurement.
{"material": "amorphous Al₇₄Sr₁₅Zr₁₁ oxide", "nominal_atomic_percent": {"Al": 29.84, "O": 59.68, "Sr": 6.05, "Zr": 4.44}, "how_its_cells_were_made": "The learned potential PET-MAD-S 1.6 cooled 6 melts of about 100 atoms (starting temperature 3200 to 3700 K) at 71 to 80 K/ps, with its pressure corrected to DFT's, to 45% of their starting temperature, and then to 300 K in a few ps. VASP, in r²SCAN+rVV10 without spin, then relaxed each glass's atoms and volume at 0 K. Springs kept the hot anions from pairing. So fast a quench leaves more disorder than a real glass has, and the composition may really crystallise or unmix.", "cell": "Number 6 of 6. One cell's values scatter about the glass's.", "atoms_in_the_cell": {"Al": 30, "O": 61, "Sr": 6, "Zr": 5}, "structure": {"method": "A learned potential's quench, last relaxed in r²SCAN+rVV10 by our DFT code.", "cubic_cell_side_angstrom": 10.87, "positions_angstrom": {"Al": [[3.43, 6.69, 5.3], [7.4, 1.44, 1.28], [1.66, 1.71, 1.54], [5.76, 7.71, 3.13], [0.32, 6.73, 3.61], [1.24, 3.52, 10.31], [5.08, 10.31, 9.27], [0.25, 6.15, 6.21], [9.18, 8.16, 7.24], [10.01, 5.55, 0.95], [3.35, 4.05, 4.06], [4.36, 0.71, 0.89], [9.77, 4.56, 8.79], [3.96, 2.32, 9.5], [6.38, 9.28, 1.04], [2.34, 0.08, 8.08], [5.95, 4.6, 5.46], [3.54, 8.24, 8.11], [1.98, 5.4, 1.38], [7.07, 4.78, 2.76], [8.14, 6.95, 10.31], [4.2, 3.9, 1.45], [10.66, 0.85, 9.86], [5.1, 1.41, 3.53], [3.85, 7.04, 0.48], [8.15, 6.69, 4.89], [8.34, 4.42, 6.65], [0.22, 9.15, 5.2], [7.33, 2.37, 5.3], [7.44, 4.35, 0.21]], "O": [[4.25, 2.9, 3.07], [3.65, 6.95, 6.99], [9.14, 4.95, 10.35], [7.86, 1.27, 6.72], [1.74, 9.95, 5.21], [7.24, 5.68, 6.02], [6.32, 1.1, 4.69], [7.4, 2.59, 10.75], [4.31, 5.08, 5.18], [3.7, 5.26, 0.3], [0.1, 8.47, 3.54], [2.31, 3.16, 5.09], [3.15, 5.14, 2.74], [7.01, 6.44, 3.5], [9.02, 7.71, 8.94], [8.96, 9.84, 7.69], [2.13, 9.25, 8.32], [5.76, 1.01, 1.95], [8.86, 3.31, 5.42], [6.82, 5.75, 10.15], [5.04, 10.12, 0.15], [0.7, 0.7, 8.37], [10.3, 10.1, 10.5], [6.0, 4.36, 1.46], [0.28, 1.96, 6.03], [6.65, 0.13, 8.95], [9.7, 5.55, 7.27], [0.97, 1.41, 3.12], [0.55, 1.91, 0.12], [8.12, 8.13, 5.82], [4.42, 7.76, 4.26], [2.1, 3.43, 1.18], [2.24, 7.28, 1.22], [2.6, 3.3, 9.1], [9.89, 10.44, 5.29], [4.88, 9.34, 7.86], [7.7, 10.64, 0.7], [6.66, 3.76, 4.09], [3.68, 0.59, 9.23], [9.46, 7.19, 0.68], [1.36, 5.01, 6.9], [0.76, 5.21, 10.81], [3.78, 7.51, 9.69], [2.78, 1.28, 6.85], [2.73, 0.34, 1.32], [7.17, 8.45, 10.55], [5.37, 2.97, 8.82], [8.55, 1.67, 2.55], [4.28, 2.39, 0.33], [8.35, 3.71, 8.24], [6.79, 9.11, 2.8], [0.34, 5.52, 2.36], [8.55, 4.68, 1.82], [0.16, 3.4, 8.82], [9.87, 6.12, 4.69], [3.75, 0.39, 3.98], [9.09, 1.11, 9.1], [1.65, 6.6, 4.83], [6.46, 3.36, 6.57], [10.81, 7.93, 6.53], [5.09, 7.8, 1.49]], "Sr": [[9.13, 10.18, 2.79], [4.77, 5.4, 8.82], [6.52, 10.02, 6.14], [2.71, 9.17, 2.94], [10.17, 3.18, 3.48], [0.73, 8.01, 10.16]], "Zr": [[1.55, 3.09, 7.17], [8.43, 9.89, 9.71], [9.79, 0.75, 6.94], [2.08, 1.03, 4.86], [7.15, 2.13, 8.58]]}}, "density": {"method": "The volume that VASP's r²SCAN+rVV10 gave after the learned potential's quench.", "known_error": "It was 4% from the measured density (root mean square) in 45 oxide glasses and dense films.", "g_per_cm3": 3.58}, "thermal_conductivity": {"method": "Calculated by the harmonic theory of Allen and Feldman, in r²SCAN+rVV10 without spin, by our plane-wave PAW DFT code. That relaxed the cell's atoms again at its volume, to 0.003 eV/Å, and found its force constants by perturbation theory, at 500 eV and Γ. They were interpolated to 4×4×4 wavevectors, with the long-ranged forces of the Born charges. A mode's diffusivity sums its couplings to the others by the heat flux, and we gave that sum's delta function a Gaussian's standard deviation of 1.3 meV, which is four spacings of the lower half of the modes. The modes have Bose–Einstein statistics, and the structure is frozen at every temperature. Anharmonicity, the long free paths of sound waves, any electrons' heat and a film's interfaces are left out.", "known_error": "It usually reads low, and it failed its check on films. For about 55 bulk oxide glasses at room temperature, it gave a median 0.8 of the measured value, and 0.65 to 1.1 for eight in ten. About a quarter of those were measured as diffusivities, which we multiplied by our own heat capacities. For 19 oxide and nitride films the median was 0.8 too, but that range was 0.5 to 1.6, and it predicted the changes between one laboratory's films no better than assuming none. In–Zn and In–Ga–Zn oxides read 0.45 to 0.75, and no oxide of Hf or Zr could be checked. Other temperatures are nearly unchecked, and the cold values can be much lower still, as Si₃N₄'s was at 100 K.", "at_300_k_w_per_m_k": 1.01, "along_x_y_and_z_at_300_k_w_per_m_k": [0.998, 0.965, 1.06], "by_temperature_w_per_m_k": {"100 K": 0.438, "150 K": 0.65, "200 K": 0.807, "250 K": 0.922, "300 K": 1.01, "400 K": 1.12, "500 K": 1.18, "600 K": 1.22}}, "dielectric_response": {"method": "Perturbation theory in r²SCAN+rVV10 by our DFT code, on a shifted 2×2×2 mesh, with the ions' part from the harmonic modes at Γ. One soft mode can dominate that part in a cell.", "known_error": "These weren't themselves checked against measurements. In 356 oxide cells both constants were a median 2% above those of a method in VASP, whose static constant erred by about 25% against measured oxides. That one was 1.6 to 1.8 times too high for five of nine films with much La or Zr, and only 0.4 to 0.6 of the four highest measured constants, those of Nb₂O₅, SrTa₂O₆, LaLuO₃ and a bismuth borate.", "electronic_dielectric_constant": 2.98, "static_dielectric_constant": 11.6, "mean_born_charges_e": {"Al": 2.69, "O": -1.93, "Sr": 2.48, "Zr": 4.47}}, "run_times": ["r²SCAN+rVV10 relaxation, perturbation theory with a field and Allen–Feldman sums in our DFT code (102 atoms): 405 s on 16 vCPUs (AMD EPYC)."]}